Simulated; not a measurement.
{"formula": "Ca2NF", "space_group": "Fd-3m", "property": "infrared spectrum", "method": {"name": "r²SCAN, from the harmonic vibrations at Γ and the Born charges", "program": "dft", "known_error": "In our tests of r²SCAN on 200 measured infrared and Raman lines of 41 crystals, half of the frequencies were within 1.6% and nine in ten within 7%, soft ones worst, but no intensity was compared with a measurement."}, "notes": ["By symmetry, the optical modes are A1g + Eg + 2T2g, seen in Raman spectra alone; 5T1u, seen in infrared spectra alone; and 3A2u + 3Eu + T1g + 3T2u, seen in neither.", "The lines are at their harmonic, transverse frequencies. Stability away from Γ wasn't calculated. Intensities are areas, averaged over directions and for a mole of the formula as it's written. A relative one has the largest as 100, and is null where symmetry forbids the line. Only the main shares of the kinetic energy are given. A line with no motion named may still stretch bonds.", "The remaining notes are on the crystal's structure and ground state.", "The gap in r²SCAN is typically 20 to 30% too narrow, by our tests."], "values": {"infrared_active_lines": 5, "strongest_line_cm-1": 360, "its_intensity_km_per_mol": 1886, "total_intensity_km_per_mol": 2865, "highest_polar_longitudinal_frequency_cm-1": 568, "lines": [{"frequency_cm-1": 112, "symmetry": "T1u", "relative_intensity": 9, "raman_active": false, "kinetic_energy": "F 93%"}, {"frequency_cm-1": 155, "symmetry": "T2u", "relative_intensity": null, "raman_active": false, "kinetic_energy": "Ca 74%"}, {"frequency_cm-1": 167, "symmetry": "T1g", "relative_intensity": null, "raman_active": false, "kinetic_energy": "Ca 100%"}, {"frequency_cm-1": 182, "symmetry": "Eu", "relative_intensity": null, "raman_active": false, "kinetic_energy": "F 90%"}, {"frequency_cm-1": 183, "symmetry": "A2u", "relative_intensity": null, "raman_active": false, "kinetic_energy": "F 92%"}, {"frequency_cm-1": 184, "symmetry": "Eg", "relative_intensity": null, "raman_active": true, "kinetic_energy": "Ca 100%"}, {"frequency_cm-1": 190, "symmetry": "T1u", "relative_intensity": 31, "raman_active": false, "kinetic_energy": "F 78%, Ca 19%"}, {"frequency_cm-1": 194, "symmetry": "T2g", "relative_intensity": null, "raman_active": true, "kinetic_energy": "Ca 100%"}, {"frequency_cm-1": 198, "symmetry": "T2u", "relative_intensity": null, "raman_active": false, "kinetic_energy": "F 85%"}, {"frequency_cm-1": 211, "symmetry": "T1u", "relative_intensity": 4, "raman_active": false, "kinetic_energy": "Ca 90%"}, {"frequency_cm-1": 286, "symmetry": "Eu", "relative_intensity": null, "raman_active": false, "kinetic_energy": "Ca 89%"}, {"frequency_cm-1": 317, "symmetry": "A2u", "relative_intensity": null, "raman_active": false, "kinetic_energy": "Ca 93%"}, {"frequency_cm-1": 333, "symmetry": "T2u", "relative_intensity": null, "raman_active": false, "kinetic_energy": "N 86%", "motion": "stretches Ca–N"}, {"frequency_cm-1": 345, "symmetry": "T2g", "relative_intensity": null, "raman_active": true, "kinetic_energy": "Ca 100%"}, {"frequency_cm-1": 355, "symmetry": "A1g", "relative_intensity": null, "raman_active": true, "kinetic_energy": "Ca 100%"}, {"frequency_cm-1": 360, "symmetry": "T1u", "relative_intensity": 100, "raman_active": false, "kinetic_energy": "N 89%", "motion": "stretches Ca–N"}, {"frequency_cm-1": 399, "symmetry": "Eu", "relative_intensity": null, "raman_active": false, "kinetic_energy": "N 94%", "motion": "stretches Ca–N"}, {"frequency_cm-1": 504, "symmetry": "T1u", "relative_intensity": 7, "raman_active": false, "kinetic_energy": "N 92%", "motion": "stretches Ca–N"}, {"frequency_cm-1": 541, "symmetry": "A2u", "relative_intensity": null, "raman_active": false, "kinetic_energy": "N 99%", "motion": "stretches Ca–N"}]}, "structure": {"origin_choice": 2, "cell": {"a": 9.93}, "sites": [["Ca", "32e", 0.2396, 0.2396, 0.2396], ["N", "16c", 0, 0, 0], ["F", "16d", 0.5, 0.5, 0.5]], "relaxed_in": "r²SCAN", "starting_structure": "a calculated one from the Open Quantum Materials Database"}, "ground_state": {"method": "r²SCAN", "program": "dft", "energy_above_hull_meV_per_atom": 0, "magnetic_order": "none"}, "notes_on_the_results": {"notes": ["The Born charges, as means over directions and each element's atoms, are 2.19 for Ca, −2.85 for N and −1.52 for F. A flat surface's strongest phonon polariton, at which the permittivity is −1, lies at 542 cm⁻¹."]}, "run_times": {"this_property": ["r²SCAN DFPT Γ-point phonons, permittivity and Born charges with their ground state (16 atoms, 4×4×4 k-mesh, 4×4×4 k-mesh for the density and further k-points of its own for the field's response): 19 s on 16 vCPUs (AMD EPYC)."]}}